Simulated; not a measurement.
{"formula": "CaAt2", "space_group": "P-3m1", "property": "spin–orbit splittings at the band edges", "method": {"name": "r²SCAN with spin–orbit coupling", "program": "dft", "known_error": "In our tests on 11 semiconductors with no atom heavier than tellurium, r²SCAN's split-off energies were typically 5% under the measured ones (in Carrier and Wei, arXiv:cond-mat/0403409), while its gaps are usually too narrow, and its spin splittings have had only one test against measurement (Sakano et al., arXiv:1205.3005)."}, "notes": ["The bands, and so the gap, were made self-consistent with spin–orbit coupling, with no atom moved.", "The crystal has an inversion, which with time reversal keeps every level twofold, so no band's spins are split.", "The remaining notes are on the crystal's structure and ground state.", "Nearly all the compounds of At from which the hull is built are copies of like elements' compounds, so a missing competing phase is likelier than usual.", "Spin–orbit coupling, left out unless a result names it, is strong in At. In our r²SCAN tests it raised four astatides' formation energies by 0.2 eV per At atom, lowered KAtF₄'s by as much, and narrowed the astatides' gaps by up to 0.9 eV.", "The gap in r²SCAN+rVV10 is typically 20 to 30% too narrow, by our tests.", "With spin–orbit coupling a gap in r²SCAN+rVV10 is usually too narrow, so it needn't be nearer the real one than the gap without."], "values": {"r²SCAN_gap_without_the_coupling_eV": 3.56, "r²SCAN_gap_with_the_coupling_eV": 2.66, "valence_top_at": "Γ", "conduction_bottom_at": "M", "valence_spin_splitting_meV": 0, "valence_spin_splitting_coefficient_α_eV_Å": 0, "conduction_spin_splitting_meV": 0, "conduction_spin_splitting_coefficient_α_eV_Å": 0}, "structure": {"cell": {"a": 4.548, "c": 7.207}, "sites": [["Ca", "1a", 0, 0, 0], ["At", "2d", "1/3", "2/3", 0.2598]], "relaxed_in": "r²SCAN+rVV10", "starting_structure": "a guess, made by putting other elements into another crystal's structure, with its cell estimated from like compounds, by learned potentials and a fit to DFT's volumes"}, "ground_state": {"method": "r²SCAN+rVV10", "program": "dft", "energy_above_hull_meV_per_atom": 0, "magnetic_order": "none"}, "notes_on_the_results": {"notes": ["Without the coupling, the valence edge at Γ has three levels within 142 meV. With it, the second pair of levels there lies 109 meV lower than the first, and the third 1.04 eV lower. The closest fit to one threefold level has a split-off energy of 979 meV. That doesn't count as a value, since without the coupling another level lies 811 meV lower, and the coupling here may be strong enough to mingle the two.", "Without the coupling, the conduction edge isn't a threefold level that lies clear of the other bands, so it gets no split-off energy."]}, "run_times": {"this_property": ["r²SCAN single point, 2 runs (3 atoms): 3 s (100 k-points) and 3 s (320 k-points) on 4 vCPUs (AMD EPYC).", "r²SCAN single point with band energies, 2 runs (3 atoms, 100 k-points): 4 s (bands at 25 k-points) and 6 s (bands at 68 k-points) on 4 vCPUs (AMD EPYC).", "r²SCAN+SOC single point with band energies (3 atoms, 100 k-points, with a search for the band edges over many further k-points): 25 s on 16 vCPUs (AMD EPYC).", "Together these used 7.7 vCPU-minutes."]}}